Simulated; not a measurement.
{"material": "amorphous SiO₂/largely crystalline HfO₂ with an oxide layer of 50% Ce and 50% Ge", "family": "dipole layers between amorphous silica and largely crystalline hafnia", "design": {"dopant": "Ge", "codopant": "Ce", "share": 50}, "added_cations_1e14_per_cm2": {"Ce": 3.63, "Ge": 3.63}, "method": "Learned potentials made this structure. NEP89 quenched the two films, and PET-MAD relaxed them, and then, with every mass set to 25 u, melted the middle of the stack at 5000 K, held it at 3200 K for 4.5 ps, cooled it to 1400 K in 9 ps and then to 100 K, and relaxed it. r²SCAN at 500 eV (PAW, Γ point, dipole correction) then relaxed it for up to 12 steps, towards 0.12 eV/Å. Atoms tagged 0 stayed where the potentials put them, and those tagged 2 moved as one body. The undoped stacks' and crystalline oxides' values were calculated beforehand in the DFT code, with the same PAW files. A threshold shift is the vacuum step of a blank, which is the same stack with a layer of HfO₂, less this stack's.", "check_against_measurements": "This method missed its check: for six elements, differences between mean shifts were 0.32 V off, where 0.25 was allowed and predicting no change gives 0.44. That supports a large change's direction, and not its size. The other quantities are unchecked. No measured shift was compared for Ce. No measured shift was compared for Ge.", "limits": "There is no silicon channel, gate metal or fixed charge, and the layer was put at the interface by hand. The potentials have no explicit long-range electrostatics. PET-MAD's energies favour large dipoles more than r²SCAN's do, so it probably exaggerates differences between layers. The slab's free faces can set its gap. The melt's height is fixed by an assumed volume for each oxide, which the added thickness mostly repeats.", "note": "This is one small glass. Its step scatters from glass to glass by 0.6 to 1.2 V, depending on the layer, so only the mean of many is a prediction. A state's shares are as the DFT code divides it among the atoms, and another division would give other shares.", "zero_of_the_shifts": "The blank only adds HfO₂ to HfO₂, which should shift nothing, yet its vacuum step lies 0.26 ± 0.05 V from that of the stack with no layer, for an unknown cause. So the zero of these shifts is unsure by about that much, and those from the blank were mostly more negative than the measured ones.", "threshold_shift_of_all_cells_V": {"mean": -0.392, "standard_error": 0.061, "cells": 122, "mean_from_the_stack_with_no_layer": -0.126}, "r2SCAN": {"vacuum_step_hafnia_less_silica_eV": -0.853, "slab_gap_eV": 1.414, "highest_filled_state_shares": {"Si": 0.0, "O": 0.95, "Hf": 0.05, "Ce": 0.0, "Ge": 0.0}, "lowest_empty_state_shares": {"Si": 0.0, "O": 0.03, "Hf": 0.0, "Ce": 0.97, "Ge": 0.0}, "threshold_shift_V": -1.06, "largest_force_left_eV_per_angstrom": 0.289, "dopants": {"Ce": {"effective_coordination_number": 4.47, "oxygen_bond_angstrom": 2.191, "share_of_its_oxygens_on_Si": 0.43, "share_of_its_oxygens_on_Hf": 0.36}, "Ge": {"effective_coordination_number": 3.95, "oxygen_bond_angstrom": 1.75, "share_of_its_oxygens_on_Si": 0.67, "share_of_its_oxygens_on_Hf": 0.2}}, "Si_O_Si_bridges": 39, "oxygens_on_one_Si": 18, "O_O_bonds": 0}, "structure_from_the_learned_potentials": {"cell_angstrom": [10.5, 10.5, 29.0], "elements": "Si Si O O O O Si Si O Si Si Si O O Si O O O O O Si Si Si O Si Si O O Si Si O Si O O O O O Si Si O O O O O O O O O O O Si O Si O O O Si O O O Si O O O O O O O O Si Si O O O O O O O O Hf Hf O Hf Hf O O Hf O O Hf Hf O O O Hf O O O O O O O Hf O O Hf Hf Hf Hf O O Hf Hf O O O Hf Hf O O O O O O Hf O O Hf Hf O O O O Hf O O Hf O O O Hf O Hf O Ce O Ge Ge Ge O O O O O O Ce O Ge O O O O O O Ce Ce O O", "tags": "010100010111011111010101011000001110111100011011101101011010000110011010122222112222222112211212121211111112222112212221112122121212211111221111111111111111111111111111", "positions_angstrom": [[0.085, 1.847, 6.132], [1.448, 8.629, 9.279], [5.733, 1.923, 8.795], [8.654, 6.043, 16.45], [9.48, 2.924, 5.501], [9.494, 8.159, 6.072], [8.336, 3.964, 6.128], [2.33, 0.717, 11.06], [6.788, 7.422, 5.843], [2.525, 3.6, 10.653], [6.818, 1.435, 9.89], [6.74, 9.694, 11.889], [6.843, 3.628, 5.554], [3.873, 0.978, 11.491], [5.496, 7.201, 10.645], [4.218, 6.396, 11.278], [6.027, 8.247, 11.75], [1.89, 2.293, 14.424], [8.656, 5.58, 6.024], [8.667, 7.599, 11.043], [0.212, 9.227, 6.424], [10.35, 4.78, 10.496], [4.4, 2.756, 8.4], [0.906, 7.936, 10.61], [8.275, 7.118, 6.504], [8.254, 6.787, 9.689], [2.218, 9.992, 9.979], [4.267, 8.167, 5.061], [3.259, 9.254, 5.811], [3.869, 7.798, 8.18], [1.657, 8.867, 5.7], [5.261, 3.991, 5.815], [9.883, 4.857, 12.031], [5.68, 5.155, 13.225], [2.826, 9.396, 20.219], [4.216, 2.88, 5.19], [6.735, 10.385, 10.404], [0.804, 1.403, 13.597], [6.451, 3.861, 13.845], [3.678, 3.575, 9.553], [1.594, 2.156, 5.583], [10.28, 0.24, 5.936], [2.362, 7.375, 8.607], [4.841, 8.041, 9.434], [3.316, 3.799, 12.064], [8.092, 7.309, 8.125], [8.286, 1.626, 9.253], [10.164, 2.346, 12.928], [6.359, 2.291, 11.208], [3.715, 9.208, 7.382], [9.404, 3.768, 13.143], [6.732, 6.292, 10.083], [5.203, 6.975, 5.74], [7.807, 3.526, 13.026], [8.313, 3.641, 7.709], [1.478, 4.825, 10.448], [8.909, 8.075, 12.604], [0.012, 2.103, 7.734], [9.52, 5.781, 9.548], [4.516, 6.73, 7.18], [3.172, 1.799, 5.86], [5.078, 5.465, 5.115], [3.427, 1.845, 7.471], [5.334, 2.655, 13.748], [9.948, 3.352, 9.915], [3.462, 0.288, 5.304], [4.916, 3.97, 7.427], [3.509, 8.746, 13.525], [8.212, 9.545, 12.536], [9.313, 2.744, 8.602], [1.313, 7.418, 16.905], [0.502, 9.185, 8.042], [1.443, 0.39, 12.402], [4.247, 4.251, 22.126], [1.77, 2.495, 23.884], [4.58, 6.0, 23.938], [9.829, 2.493, 23.938], [1.771, 5.998, 23.885], [1.788, 2.16, 10.555], [9.225, 5.944, 18.619], [3.137, 9.497, 22.411], [7.019, 9.499, 23.882], [5.724, 7.746, 23.512], [0.473, 4.243, 23.513], [4.247, 0.748, 22.127], [1.719, 7.748, 21.925], [0.472, 7.744, 23.512], [6.338, 7.729, 15.592], [0.121, 0.677, 17.949], [0.475, 0.744, 23.514], [8.388, 9.496, 22.411], [2.69, 0.665, 18.363], [5.571, 2.499, 20.124], [9.499, 0.745, 22.126], [4.066, 2.516, 18.599], [6.97, 7.744, 21.925], [5.585, 9.536, 20.076], [1.77, 9.496, 23.884], [0.237, 9.424, 19.833], [7.021, 5.999, 23.885], [5.187, 4.199, 18.322], [3.894, 9.711, 16.516], [6.652, 4.217, 19.823], [8.062, 0.724, 18.292], [8.11, 2.507, 20.223], [1.403, 7.726, 19.869], [1.362, 4.241, 19.807], [3.136, 6.0, 22.411], [5.722, 0.746, 23.513], [4.579, 9.497, 23.938], [7.017, 2.496, 23.883], [4.168, 9.61, 18.584], [9.177, 9.496, 18.305], [9.83, 5.994, 23.936], [1.719, 4.247, 21.928], [5.59, 6.004, 20.019], [8.386, 2.494, 22.412], [8.387, 5.995, 22.411], [4.577, 2.5, 23.939], [8.1, 9.527, 20.233], [2.824, 2.532, 20.233], [8.876, 8.935, 16.313], [9.497, 4.242, 22.127], [8.098, 5.93, 20.304], [3.137, 2.499, 22.411], [6.969, 0.746, 21.927], [0.305, 2.407, 19.936], [5.722, 4.248, 23.514], [9.305, 2.466, 18.448], [6.967, 4.248, 21.928], [0.08, 7.647, 17.987], [1.72, 0.749, 21.926], [9.498, 7.746, 22.124], [6.634, 7.781, 19.848], [6.876, 4.178, 15.365], [2.848, 6.049, 20.254], [6.721, 0.781, 19.824], [10.453, 4.273, 18.32], [4.248, 7.749, 22.124], [9.829, 9.494, 23.938], [1.318, 0.671, 19.808], [0.272, 6.056, 20.049], [4.112, 5.944, 18.555], [5.105, 7.789, 18.286], [1.913, 0.489, 16.195], [2.516, 7.548, 18.102], [8.081, 7.59, 15.566], [4.049, 5.29, 12.639], [8.553, 4.313, 15.909], [5.238, 0.82, 18.332], [8.044, 7.711, 18.457], [3.955, 5.887, 16.44], [7.96, 4.275, 18.28], [1.184, 5.937, 16.293], [0.385, 0.344, 14.75], [1.917, 8.032, 12.59], [1.67, 8.531, 15.822], [5.259, 1.575, 12.381], [2.955, 5.983, 13.792], [5.927, 0.088, 12.965], [8.247, 7.211, 13.826], [2.658, 4.354, 18.279], [10.44, 8.157, 13.08], [9.718, 4.466, 14.555], [4.281, 7.876, 15.459], [2.476, 4.301, 15.842], [3.278, 2.495, 16.619], [9.126, 2.792, 16.474]]}, "structure_after_r2SCAN": {"cell_angstrom": [10.5, 10.5, 29.0], "elements": "Si Si O O O O Si Si O Si Si Si O O Si O O O O O Si Si Si O Si Si O O Si Si O Si O O O O O Si Si O O O O O O O O O O O Si O Si O O O Si O O O Si O O O O O O O O Si Si O O O O O O O O Hf Hf O Hf Hf O O Hf O O Hf Hf O O O Hf O O O O O O O Hf O O Hf Hf Hf Hf O O Hf Hf O O O Hf Hf O O O O O O Hf O O Hf Hf O O O O Hf O O Hf O O O Hf O Hf O Ce O Ge Ge Ge O O O O O O Ce O Ge O O O O O O Ce Ce O O", "tags": "010100010111011111010101011000001110111100011011101101011010000110011010122222112222222112211212121211111112222112212221112122121212211111221111111111111111111111111111", "positions_angstrom": [[0.085, 1.847, 6.132], [1.452, 8.645, 9.26], [5.733, 1.923, 8.795], [8.351, 5.593, 16.421], [9.48, 2.924, 5.501], [9.494, 8.159, 6.072], [8.336, 3.964, 6.128], [2.269, 0.794, 10.859], [6.788, 7.422, 5.843], [2.47, 3.663, 10.568], [6.845, 1.336, 9.822], [6.645, 9.568, 11.835], [6.843, 3.628, 5.554], [3.791, 1.04, 11.335], [5.481, 7.105, 10.529], [4.237, 6.197, 10.999], [5.918, 8.114, 11.714], [1.559, 2.424, 14.107], [8.656, 5.58, 6.024], [8.56, 7.509, 11.056], [0.212, 9.227, 6.424], [10.321, 4.773, 10.484], [4.4, 2.756, 8.4], [0.882, 8.072, 10.638], [8.275, 7.118, 6.504], [8.224, 6.741, 9.66], [2.235, 10.042, 9.83], [4.267, 8.167, 5.061], [3.259, 9.254, 5.811], [3.869, 7.798, 8.18], [1.657, 8.867, 5.7], [5.261, 3.991, 5.815], [9.92, 4.788, 12.048], [5.358, 5.185, 13.345], [2.269, 8.82, 20.226], [4.216, 2.88, 5.19], [6.753, 10.272, 10.352], [0.574, 1.379, 13.374], [6.231, 3.857, 13.703], [3.749, 3.564, 9.611], [1.594, 2.156, 5.583], [10.28, 0.24, 5.936], [2.362, 7.375, 8.607], [4.877, 8.067, 9.391], [3.029, 3.938, 12.075], [8.092, 7.309, 8.125], [8.301, 1.556, 9.174], [9.814, 2.189, 12.725], [6.437, 2.152, 11.174], [3.715, 9.208, 7.382], [9.207, 3.682, 13.013], [6.711, 6.198, 9.981], [5.203, 6.975, 5.74], [7.598, 3.752, 12.828], [8.313, 3.641, 7.709], [1.419, 4.852, 10.244], [8.702, 7.872, 12.656], [0.012, 2.103, 7.734], [9.512, 5.778, 9.534], [4.516, 6.73, 7.18], [3.172, 1.799, 5.86], [5.078, 5.465, 5.115], [3.427, 1.845, 7.471], [5.167, 2.629, 13.515], [9.848, 3.344, 9.954], [3.462, 0.288, 5.304], [4.916, 3.97, 7.427], [2.839, 9.18, 14.149], [8.039, 9.362, 12.623], [9.313, 2.744, 8.602], [0.81, 6.972, 16.929], [0.502, 9.185, 8.042], [1.311, 0.458, 12.152], [3.666, 3.684, 22.105], [1.19, 1.929, 23.862], [3.999, 5.434, 23.916], [9.248, 1.927, 23.917], [1.19, 5.432, 23.863], [1.728, 2.234, 10.377], [8.701, 5.412, 18.628], [2.556, 8.931, 22.39], [6.438, 8.933, 23.861], [5.144, 7.18, 23.491], [-0.108, 3.676, 23.492], [3.666, 0.182, 22.106], [1.138, 7.182, 21.904], [-0.109, 7.178, 23.491], [6.036, 7.222, 15.599], [-0.477, 0.188, 18.035], [-0.106, 0.177, 23.492], [7.807, 8.93, 22.389], [2.158, 0.044, 18.304], [5.003, 1.934, 20.093], [8.918, 0.178, 22.104], [3.538, 1.911, 18.577], [6.389, 7.178, 21.904], [5.051, 8.943, 20.09], [1.19, 8.929, 23.862], [-0.29, 8.872, 19.825], [6.44, 5.433, 23.864], [4.652, 3.613, 18.277], [3.533, 9.055, 16.594], [6.115, 3.645, 19.793], [7.492, 0.203, 18.246], [7.545, 1.948, 20.192], [0.858, 7.168, 19.865], [0.821, 3.702, 19.78], [2.555, 5.433, 22.39], [5.141, 0.18, 23.492], [3.998, 8.93, 23.916], [6.436, 1.929, 23.861], [3.631, 8.996, 18.658], [8.668, 9.014, 18.328], [9.249, 5.428, 23.914], [1.138, 3.68, 21.906], [5.032, 5.421, 19.994], [7.805, 1.927, 22.39], [7.806, 5.428, 22.389], [3.996, 1.934, 23.918], [7.554, 8.985, 20.199], [2.259, 1.953, 20.172], [8.498, 8.498, 16.322], [8.916, 3.676, 22.106], [7.522, 5.403, 20.285], [2.556, 1.933, 22.389], [6.388, 0.18, 21.905], [-0.256, 1.91, 19.928], [5.141, 3.682, 23.493], [8.781, 1.923, 18.418], [6.386, 3.682, 21.906], [-0.412, 7.066, 18.021], [1.139, 0.183, 21.905], [8.917, 7.179, 22.102], [6.122, 7.193, 19.817], [6.645, 3.892, 15.247], [2.296, 5.469, 20.2], [6.178, 0.218, 19.802], [9.968, 3.771, 18.259], [3.667, 7.182, 22.103], [9.248, 8.928, 23.916], [0.77, 0.15, 19.753], [-0.286, 5.496, 20.075], [3.602, 5.368, 18.533], [4.613, 7.193, 18.258], [1.771, -0.184, 15.976], [2.036, 7.034, 18.086], [7.783, 7.138, 15.557], [3.852, 5.419, 12.496], [8.299, 3.881, 15.827], [4.689, 0.223, 18.341], [7.535, 7.173, 18.417], [3.49, 5.341, 16.352], [7.456, 3.753, 18.279], [0.793, 5.584, 16.141], [0.282, 0.188, 14.42], [1.625, 8.438, 12.716], [1.0, 8.244, 15.999], [5.216, 1.489, 12.228], [2.914, 6.497, 13.473], [5.74, -0.038, 12.838], [7.996, 6.925, 13.793], [2.132, 3.784, 18.211], [10.226, 7.918, 13.144], [9.518, 4.081, 14.54], [4.001, 7.322, 15.489], [1.923, 3.766, 15.889], [2.769, 1.866, 16.541], [8.741, 2.337, 16.42]]}, "run_times": ["melt and quench of 2 cells with the learned potential PET-MAD, 64 runs (168 atoms): 2,917 to 5,629 s each on 4 vCPUs (AMD EPYC, Intel Xeon).", "r²SCAN relaxation, 128 runs (168 atoms): 474 to 12,619 s each on 16 vCPUs (AMD EPYC, Intel Xeon).", "HSE06 single point, 4 runs (168 atoms): 518 to 1,249 s each on 16 vCPUs (AMD EPYC, Intel Xeon)."]}